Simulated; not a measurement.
{"step": "MoF5* + SiH3* → MoF4* + SiH3F*", "face": "Mo₅Si₃(110)", "about": "Part of a network of reactions for the thermal atomic layer deposition of Mo5Si3 on itself. The slab was cut from the crystal at rev-vdW-DF2's lattice (a = 9.661, c = 4.905 Å), and is 6.8 Å thick, with its lowest 39% of atoms held and Si outermost. In rev-vdW-DF2 it had the lowest surface energy of 18 endings of 3 low-index faces that aren't polar, each in its smallest cell, at chemical potentials midway between those of the film's equilibria with its two neighbouring solids. In rev-vdW-DF2's tests of this slab with Cl, CO and an adatom, a finer k-mesh than the energies' moved an energy of adsorption by up to 0.01 eV (0.7%), a wider cell (where the site was the same) by 0.010 eV (0.5%), and more held layers by 0.11 eV (5.8%), where the percentages are of those energies' mean size.", "method": "Plane-wave PAW DFT in our DFT code. rev-vdW-DF2 made the structures and vibrations, from starts that learned potentials proposed, and r²SCAN+rVV10, optB88-vdW and RPBE are single points on those structures. optB88-vdW is close kin to rev-vdW-DF2, so their agreement shows little, and RPBE has no dispersion, so it binds large fragments too weakly. A star marks what is adsorbed. Each fragment is alone in its cell on a clean face, where a film that grows is crowded and rough. Energies are electronic, with no zero-point energy unless they say so. The slab is Mo30Si24, with its lowest 21 atoms held, in a cell of 1.01 nm² by 22.5 Å, with a dipole correction. Its k-mesh is 2×2 shifted for structures and 3×3 for energies, which are extrapolated from a Gaussian smearing of 0.2 eV. Each energy had a search for lower electronic states. rev-vdW-DF2's also tested for a magnet, and the other methods have spin only where it found one. Wavenumbers are with the slab held still, so by the reduced mass the stretch of a bond to one of its atoms is too low, by up to about half where that atom is much the lighter. Reactants and products are each at their lowest found, and apart, from runs that aren't among those timed here. For a metal complex that any cycle doses, a whole silane, H2, O2, O3 and N2O, that is only among the forms in which it lands from the gas. Atoms count as bonded within 1.22 times the sum of their covalent radii plus 0.1 Å, and hollows of different stacking aren't told apart.", "search": "The learned potential PET-MAD began 18 scans and 40 guesses with the bonds half made, and refined the lowest, which it also tried at 24 other places. Another learned potential climbed from 32 copies of the lowest tops. DFT tried 2 of the lowest paths, and a lower one may exist. Moves between sites and conformers are taken to be faster than the step. One calculator jumped between all these structures, which is the likely cause of any warning on its trajectory's energy.", "known_errors": ["Against 15 barriers of small molecules on Ru, Rh, Ir and NiAl, derived from measurements (three are those of functionals that match molecular beams, one of them RPBE), the mean absolute error was 0.41 eV (46% of the mean size) in rev-vdW-DF2, 0.50 (55%) in r²SCAN+rVV10, 0.35 (39%) in optB88-vdW and 0.16 (18%) in RPBE. On average rev-vdW-DF2 put the 7 from the gas 0.56 eV (77%) too low, the 5 splittings on the surface 0.29 eV (31%) too low and the 3 recombinations 0.28 eV (22%) too high. In rev-vdW-DF2, 29 differences between them of over 0.2 eV (0.87 on average) were 58% off, and 86% had the right sign. So rev-vdW-DF2 missed our pass mark (0.2 eV and 25%, with differences under 50% off and 85% right in sign). RPBE met it. Trends between faces are barely tested. No measured case had a halogen, a precursor or a large ligand, or was on Mo or a silicide.", "In all 26 whole reactions that were checked against tabulated enthalpies (of metal halides, carbonyls and RuO₄), all four methods put the way from the gaseous precursor to the film too far uphill, by a mean 1.6 to 1.9 eV a molecule (47% to 57% of the mean size). Their spread doesn't show this error, and how it's shared among the steps is unknown.", "A random 162 steps were searched again on PET-MAD alone, about three times as hard and from another seed. In rev-vdW-DF2 its top was over 0.1 eV lower (about 14% of a typical barrier) in 24, and that much higher in 11. Only 10 of the lower ones were converged saddles that lead to the products, and those were at most 0.5 eV lower.", "As a test of the program alone, VASP made r²SCAN+rVV10 single points on the same structures for 1099 steps of smaller fragments without spin. Its barriers differed from our DFT code's by a mean 0.004 eV (0.6% of their mean size), and by at most 0.03."], "outcome": "The top is a saddle that was converged on DFT's forces, with a negative curvature along its mode. DFT relaxations from its two sides gave the structures before and after it. Those could stop at 0.05 eV/Å, so either may be a shelf and no true minimum.", "top_above_the_reactants_eV": {"rev-vdW-DF2": 1.74, "r²SCAN+rVV10": 1.83, "optB88-vdW": 1.82, "RPBE": 1.58, "range": "0.25 eV, 14% of their mean size (0.09 eV without RPBE)"}, "reaction_energy_eV": {"rev-vdW-DF2": -0.04, "r²SCAN+rVV10": 0.01, "optB88-vdW": 0.02, "RPBE": -0.22, "range": "0.24 eV, of values near zero (0.06 eV without RPBE)", "signs": "too near zero to tell"}, "rates": {"about": "By transition-state theory, at kT/h over the highest in free energy of the top and the two sides, with no tunnelling, diffusion or count of equivalent paths. Where two fragments meet, a constant is per site, and is to be multiplied by both coverages. The adsorbate's atoms vibrate harmonically on a rigid slab, with imaginary modes and those under 50 cm⁻¹ raised to that, which understates the entropy of what is loosely bound.", "°C": [200, 300, 400], "forward": {"rev-vdW-DF2_zero_point_change_to_the_top_eV": -0.08, "rev-vdW-DF2_prefactor_over_the_top_at_300_°C_per_s": "1.8e+13", "log10_rate_constant_per_s": {"rev-vdW-DF2": [-4.5, -1.3, 0.9], "r²SCAN+rVV10": [-5.5, -2.1, 0.2], "optB88-vdW": [-5.4, -2.1, 0.3], "RPBE": [-2.8, 0.0, 2.1], "range": [2.7, 2.1, 1.9], "range_without_RPBE": [1.0, 0.8, 0.7]}}, "backward": {"rev-vdW-DF2_zero_point_change_to_the_top_eV": -0.06, "rev-vdW-DF2_prefactor_over_the_top_at_300_°C_per_s": "5.0e+12", "log10_rate_constant_per_s": {"rev-vdW-DF2": [-5.7, -2.4, -0.1], "r²SCAN+rVV10": [-6.1, -2.8, -0.4], "optB88-vdW": [-5.8, -2.6, -0.2], "RPBE": [-5.8, -2.6, -0.2], "range": [0.4, 0.4, 0.3], "range_without_RPBE": [0.4, 0.4, 0.3]}}}, "in_rev-vdW-DF2": {"apart": {"MoF5*": "Mo to 1 Mo and 2 Si; F to 1 Mo; F to 1 Si (×2)", "SiH3*": "Si to 2 Mo; H to 1 Mo", "MoF4*": "Mo to 1 Mo and 2 Si; F to 1 Si; F to 1 Mo", "SiH3F*": "Si to 2 Mo; H to 1 Mo (×2)"}, "along_the_path": {"before": {"eV_against_the_top_on_the_structures_mesh": -0.8, "parting_Mo1–F3_Å": 2.2, "forming_F3–Si7_Å": 3.86, "bonded": "Mo to 1 Mo and 2 Si; F to 2 Mo; F to 1 Si; Si to 2 Mo and 1 Si; H to 1 Mo (×2)"}, "top": {"eV_against_the_top_on_the_structures_mesh": 0.0, "parting_Mo1–F3_Å": 2.84, "forming_F3–Si7_Å": 2.97, "bonded": "Mo to 1 Mo and 2 Si; F to 1 Mo and 1 Si; F to 1 Si; Si to 2 Mo and 1 Si; H to 1 Mo (×2)"}, "after": {"eV_against_the_top_on_the_structures_mesh": -1.53, "parting_Mo1–F3_Å": 4.57, "forming_F3–Si7_Å": 1.61, "bonded": "Mo to 1 Mo and 2 Si; F to 1 Si; Si to 2 Mo; H to 1 Mo (×2)"}}, "at_the_top": {"bonds_to_the_slab_Å": {"Mo1–Si(s)": [2.58, 2.83], "Mo1–Mo(s)": [2.67], "F3–Si(s)": [1.79], "F3–Mo(s)": [2.49], "F6–Si(s)": [1.72], "Si7–Mo(s)": [2.42, 2.43], "Si7–Si(s)": [2.72], "H8–Mo(s)": [1.84], "H10–Mo(s)": [1.84]}, "own_bonds_Å": {"Mo1–F2": 1.88, "Mo1–F4": 1.9, "Mo1–F5": 1.87, "Mo1–F6": 2.32, "Si7–H8": 1.68, "Si7–H9": 1.48, "Si7–H10": 1.69}, "bader_charge_e": -1.88, "bader_charges_e": {"Mo1": 1.75, "F2": -0.6, "F3": -0.87, "F4": -0.6, "F5": -0.61, "F6": -0.84, "Si7": 1.47}, "work_function_eV": {"clean": 4.92, "with_it": 5.18}, "d_band_centre_of_the_bonded_atoms_when_clean_eV": -0.32, "largest_move_of_a_slab_atom_Å": 0.23, "wavenumbers_cm-1": "45i 51 57 88 119 133 140 142 155 186 197 205 225 238 286 323 375 445 474 561 584 598 608 619 630 1044 1087 1470 1483 2197", "structure_Å": "Mo1 0.00 0.00 1.74; F2 -1.13 1.33 2.44; F3 0.09 2.54 0.46; F4 0.42 -1.49 2.83; F5 1.71 0.71 2.05; F6 -2.19 -0.78 1.68; Si7 -2.15 4.40 1.06; H8 -3.81 4.20 0.94; H9 -1.80 4.08 2.47; H10 -2.00 6.07 0.94; Mo(s) 0.17 0.36 -0.90; Si(s) -0.23 -1.92 0.04; Si(s) -2.24 -0.28 0.03; Si(s) -0.80 3.17 -0.96; Mo(s) 2.05 2.39 -1.07; Mo(s) -1.52 5.79 -0.81; Mo(s) -3.54 3.75 -0.82"}}, "run_times": ["a search for a fragment's poses with the learned potential PET-MAD (60 atoms): 789 s on 16 vCPUs (AMD EPYC).", "a search for a step's saddles with the learned potential PET-MAD (64 atoms): 2,126 s on 16 vCPUs (AMD EPYC).", "rev-vdW-DF2 search for a saddle and its ends in our DFT code, with the learned potential PET-MAD choosing the steps (64 atoms): 1,147 s on 16 vCPUs (AMD EPYC).", "rev-vdW-DF2 relaxation of a slab in our DFT code (54 atoms): 20 s on 16 vCPUs (AMD EPYC).", "rev-vdW-DF2 single point on a slab in our DFT code, with a search for lower electronic states, 3 runs (54 to 64 atoms): 14 to 302 s each on 16 vCPUs (AMD EPYC, Intel Xeon).", "r²SCAN+rVV10 single point on a slab in our DFT code, with a search for lower electronic states, 2 runs (54 to 64 atoms): 105 to 301 s each on 16 vCPUs (Intel Xeon).", "optB88-vdW single point on a slab in our DFT code, with a search for lower electronic states, 2 runs (54 to 64 atoms): 19 to 31 s each on 16 vCPUs (AMD EPYC).", "RPBE single point on a slab in our DFT code, with a search for lower electronic states, 2 runs (54 to 64 atoms): 16 to 24 s each on 16 vCPUs (AMD EPYC).", "searches for saddles and their ends with a learned potential, and not DFT (64 atoms): 23 s on one shared H100.", "rev-vdW-DF2 force constants of an adsorbate by finite differences in our DFT code, 2 runs (64 atoms): 284 to 486 s each on 16 vCPUs (AMD EPYC, Intel Xeon)."]}